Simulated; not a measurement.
{"material": "amorphous Si₇₇Sr₁₄Mg₉ oxynitride with 14% N", "family": "silicate, aluminate and oxynitride glasses", "design": {"Al": 0, "Mg": 9, "Sr": 14, "La": 0, "Y": 0, "Sc": 0, "Ta": 0, "Ti": 0, "nitrogen": 14}, "nominal_atomic_percent": {"Si": 29.01, "Sr": 5.28, "Mg": 3.39, "O": 53.6, "N": 8.72}, "method": "A learned potential (a NEP fitted to r²SCAN) cooled 16 melts of about 399 atoms from 4048 K at 7 K/ps in LAMMPS. Anions were kept from pairing in the melts, and any percentage of N in the name is of the anions. The densities and neighbours are the potential's, at 300 K, over the 16 that stayed amorphous. The mean coordination counts the anions around a cation, which lie within 2.7 Å of Mg, 2.1 Å of Si and 3.3 Å of Sr, or 0.1 Å more for nitrogen. The neighbours are counted in the same way. The rest are means over small cells, which the potential quenched faster. r²SCAN in the DFT code relaxed the atoms without spin, in a cell whose volume the potential had set, and HSE06 was run on the result. A gap lies between a cell's highest filled and lowest empty levels at Γ, so tail and defect states count. The formation energy is from the elements' crystals and O₂ and N₂ molecules, with no correction. The quench is many orders of magnitude faster than any real melt's, and the glass has no hydrogen or pores, so a deposited film may be denser or lighter. This composition may crystallise, unmix or lose nitrogen when it is really melted.", "check_against_measurements": {"summary": "This method's density was compared with 56 measurements on bulk silicate, aluminate and oxynitride glasses, of which 23 were new after the potential's last refit. It was 4% low on average and 11% low at worst, in the only glass with Ta, and a change between two glasses was off by 3.7% (root mean square). Only one glass had Ti, and every one with nitrogen also had Mg, Sr, Sc, Y or La. The number density is the same quantity over the known mean mass, so it has the same errors. No deposited film was compared, and nor was any gap, formation energy or coordination number.", "properties": {"density": {"bar": "met", "least_change_taken_as_resolved": "8%"}, "number density": {"bar": "met", "least_change_taken_as_resolved": "8%"}}}, "density_g_per_cm3": {"mean": 2.779, "standard_error": 0.015}, "atoms_per_nm3": {"mean": 71.555, "standard_error": 0.388}, "mean_coordination": {"mean": 4.458, "standard_error": 0.011}, "formation_energy_ev_per_atom": {"mean": -2.68, "standard_error": 0.014}, "r2scan_gap_ev": {"mean": 3.825, "standard_error": 0.178}, "hse06_gap_ev": {"mean": 4.763, "standard_error": 0.191}, "each_glass_density_g_per_cm3": [2.834, 2.824, 2.844, 2.788, 2.696, 2.712, 2.885, 2.728, 2.759, 2.769, 2.737, 2.79, 2.859, 2.817, 2.718, 2.707], "neighbours": {"Mg": {"O": {"number": 3.724, "distance_angstrom": 2.067}, "N": {"number": 0.724, "distance_angstrom": 2.156}}, "Si": {"O": {"number": 3.268, "distance_angstrom": 1.639}, "N": {"number": 0.738, "distance_angstrom": 1.711}}, "Sr": {"O": {"number": 6.036, "distance_angstrom": 2.717}, "N": {"number": 0.911, "distance_angstrom": 2.807}}}, "small_cells": {"asked": 6, "relaxed": 6, "with_hse06": 6, "whose_relaxation_ended_early": 0, "with_crystalline_order": 0}, "run_times": ["a learned potential's quench at 7 K/ps in LAMMPS, 4 melts to a run, 4 runs (398 to 401 atoms): 4,617 to 4,761 s each on 4 vCPUs (AMD EPYC).", "a learned potential's quench of 6 small cells in LAMMPS (77 atoms): 247 s on 4 vCPUs (AMD EPYC).", "r²SCAN relaxation, 6 runs (77 to 82 atoms): 56 to 73 s each on 16 vCPUs (Intel Xeon).", "r²SCAN single point, 6 runs (77 to 82 atoms): 7 to 16 s each on 16 vCPUs (AMD EPYC, Intel Xeon).", "HSE06 single point, 6 runs (77 to 82 atoms): 19 to 63 s each on 16 vCPUs (Intel Xeon)."]}